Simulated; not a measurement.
{"film": "borosilicate glass with four B to 15 Si", "gas": "H₂O", "bond": "B–O", "reaction": "B–O + H₂O → B–OH + H–O", "method": "Plane-wave PAW DFT in VASP 6.6.1, at Γ, in fixed periodic cells with one molecule and no spin. The learned potential PET-MAD, with D3(BJ), proposed paths from each bond's roomiest sides, chose the bonds that DFT repeats, and chose the optimiser's steps. r²SCAN+rVV10 converged every minimum and saddle on its own forces at 400 eV, and relaxed down both sides of each saddle. Vibrations, and the energies that an outcome or a doubt quotes, are also at those settings. The other energies are single points at those structures, at 600 eV and with harder PAW datasets for most non-metals, in r²SCAN+rVV10, r²SCAN, rev-vdW-DF2 and PBE0-D3(BJ), of which the last three may prefer other structures. The top and the products were also tried as a triplet and with opposed spins, in r²SCAN+rVV10.", "cells": "The film is modelled by 5 periodic cells, with no surface, which were chosen from 12 for a low energy and a wide gap. Each was built from chosen groups, with no dangling bond, by Wooten, Winer and Weaire's bond switching on our own rough springs, at a chosen 2.12 g/cm³, so its chemistry is assumed, and a deposited film has more defects. The learned potential PET-MAD-S 1.6 then relaxed each, with or without a brief anneal, and kept whichever of 40 or more local disturbances lowered it, and r²SCAN+rVV10 relaxed it to zero stress. This record uses 3 of them, with their atoms relaxed again in VASP.", "atoms_in_a_cell": {"Si": 30, "B": 8, "O": 72}, "check_against_measurements": "These reactions missed our check against the literature, which is thin, and covers only H₂O and H₂ at Si–O, Ge–O, Si–Si and Si–N. With zero-point energies, r²SCAN+rVV10's lowest energies of reaction were 0.5 to 1.6 eV under four measured enthalpies, in silica, a sodium silicate and amorphous silicon, with one sign right. That mean error of 1.1 eV, or 530% of their size, misses both our first mark of 35% and the looser 0.3 eV that replaced it. Looking afterwards, we found each measured value between our lowest and typical ones, so these quickly made cells' most strained bonds are probably weaker than those that such measurements see. Only two of three measured orders were right, as H₂ came out harder to free from silicon than from its nitride. Two barriers met their mark of 25% on average, which says little: H₂'s release from silicon was 36% too high, and SiO₂'s typical barrier for H₂O matched a value that a model only extrapolates from the growth of cracks.", "known_errors": "In 14 such reactions of small molecules, all four functionals put the top too low against CCSD(T), by 0.16 to 0.23 eV on average (12 to 18%). So their agreement doesn't bound the error, and a rate may be 10³ to 10⁴ times too high at 25 °C, though tunnelling would raise the true one. Their energies of reaction were 0.03 to 0.05 eV off (4 to 8%). At 26 bonds in films, none of them a sulphide or selenide, our second DFT code agreed in r²SCAN+rVV10 to about 0.01 eV (1 to 2%). So did a 2×2×2 mesh, but for In₂O₃ and silicon's Si–Si, where it was 0.05 to 0.08 eV higher (3 to 13%). The search can miss the molecule's lowest pose near a bond, which leaves a barrier too low. The rest is by the learned potential. In a cell twice as wide, tops moved by 0.05 eV on average (3%) and products by 0.08 eV (13%), mostly down. The choice of random bonds leaves a typical value unsure by about 0.2 eV (11% of a top, and 27% of an energy of reaction), and a lowest value depends on these cells' few most strained bonds. In eight cases of silicon's compounds with no metal, a search with twice the effort moved no lowest or median top or energy of reaction by over 0.07 eV (7% of their mean size).", "definitions": "The molecule H–Y splits across one of the film's bonds M–X, to give M–Y and X–H. Here M is B, X is O, and Y is the molecule's O. Energies over the free gas include the strain of making room in a cell of fixed volume, which a surface would spare, and which can outweigh the bonds' own energies in a dense film or for a large molecule. The molecule reacts alone, inside the film. A second molecule, a surface, a charge or a radical can lower the barrier greatly. Other reactions, as where H goes to an atom that isn't bonded to M, weren't searched, and may be easier or end lower. These products too may lie lower once they have moved further apart. The top is the path's highest saddle, and the barrier counts from the lowest minimum found before it, which is usually the intact molecule near the bond or bound to M. Its way through the film to that minimum isn't included, and may be the slower step. The potential also proposed other forms of the molecule and of the products near the path's two ends, and the ways between those and the path weren't followed. The energy of reaction is that of the products' lowest form found. Where the film relaxed lower once the gas was taken away, energies count from that. Rates are for one bond, by harmonic transition-state theory, with no tunnelling or back reaction. Only the molecule, M, X and X's own H vibrate, none more softly than 60 cm⁻¹. A prefactor goes with the barrier as given, and so holds the zero-point term. The rate at 1 bar is the rate once there times the chance that a molecule is there, in equilibrium with an ideal gas, and free energies have each gas at 1 bar. The film needn't last at these temperatures.", "search": "The cells have 72 such bonds. The potential searched 24 at random, and 24 more whose tops or products were their cell's lowest in a quicker look at the rest. At the random ones it found a saddle at 24. Those counts aren't DFT's.", "summary_eV": {"the lowest top over the free gas": {"r²SCAN+rVV10": 0.25, "r²SCAN": 0.44, "rev-vdW-DF2": 0.3, "PBE0-D3(BJ)": 0.35}, "the barrier at the bond with the lowest top": {"r²SCAN+rVV10": 0.83, "r²SCAN": 0.83, "rev-vdW-DF2": 0.77, "PBE0-D3(BJ)": 0.84}, "the lowest energy of reaction": {"r²SCAN+rVV10": -0.87, "r²SCAN": -0.71, "rev-vdW-DF2": -0.82, "PBE0-D3(BJ)": -0.81}, "a typical top over the free gas": {"r²SCAN+rVV10": 0.67, "r²SCAN": 0.85, "rev-vdW-DF2": 0.72, "PBE0-D3(BJ)": 0.74, "note": "It's over 3 bonds."}, "a typical barrier": {"r²SCAN+rVV10": 1.19, "r²SCAN": 1.19, "rev-vdW-DF2": 1.18, "PBE0-D3(BJ)": 1.19, "note": "It's over 3 bonds."}, "a typical energy of reaction": {"r²SCAN+rVV10": -0.29, "r²SCAN": -0.11, "rev-vdW-DF2": -0.22, "PBE0-D3(BJ)": -0.19, "note": "It's over 3 bonds."}}, "methods_agree_on": {"the sign of the lowest energy of reaction": true, "the sign of a typical energy of reaction": true, "the order of the bonds' tops": true, "the order of their energies of reaction": true}, "bonds": [{"cell": 1, "atoms_M_and_X": [34, 56], "chosen_for": "being typical", "outcome": "The path has one saddle.", "over_the_free_gas_and_the_bare_film_eV": {"before the top": {"r²SCAN+rVV10": -0.44, "r²SCAN": -0.27, "rev-vdW-DF2": -0.37, "PBE0-D3(BJ)": -0.37}, "top": {"r²SCAN+rVV10": 0.67, "r²SCAN": 0.84, "rev-vdW-DF2": 0.71, "PBE0-D3(BJ)": 0.72}, "products": {"r²SCAN+rVV10": -0.18, "r²SCAN": 0.0, "rev-vdW-DF2": -0.09, "PBE0-D3(BJ)": -0.08}}, "barrier_eV": {"r²SCAN+rVV10": 1.11, "r²SCAN": 1.11, "rev-vdW-DF2": 1.08, "PBE0-D3(BJ)": 1.09}, "r²SCAN+rVV10": {"zero-point_energies_to_add_eV": {"before the top": 0.12, "top": 0.0, "products": 0.09}, "top's_imaginary_wavenumber_with_the_rest_of_the_film_held_per_cm": 1073, "bare_film": {"M's_neighbours_Å": "O 1.36, O 1.36, O 1.38", "X's_neighbours_Å": "B 1.36, Si 1.63", "angles_at_X_from_M_degrees": [125], "distances_Å": {"M–X": 1.36}, "Bader_charges": {"M": 2.42, "X": -1.61}, "gap_at_Γ_eV": {"r²SCAN+rVV10": 6.2, "PBE0-D3(BJ)": 8.24}}, "before the top": {"distances_Å": {"M–X": 1.4, "M–Y": 1.76, "Y–H": 0.98, "X–H": 2.52}, "Bader_charges": {"M": 2.44, "X": -1.62, "Y": -1.32, "H": 0.67}, "Y's_neighbours_Å": "H 0.97, H 0.98", "gap_at_Γ_eV": {"r²SCAN+rVV10": 5.91, "PBE0-D3(BJ)": 7.96}}, "top": {"distances_Å": {"M–X": 1.59, "M–Y": 1.55, "Y–H": 1.29, "X–H": 1.18}, "Bader_charges": {"M": 2.43, "X": -1.52, "Y": -1.34, "H": 0.64}, "gap_at_Γ_eV": {"r²SCAN+rVV10": 6.12, "PBE0-D3(BJ)": 8.15}}, "products": {"distances_Å": {"M–X": 2.27, "M–Y": 1.36, "Y–H": 3.16, "X–H": 0.97}, "Bader_charges": {"M": 2.42, "X": -1.45, "Y": -1.42, "H": 0.65}, "Y's_neighbours_Å": "H 0.96, B 1.36", "gap_at_Γ_eV": {"r²SCAN+rVV10": 6.16, "PBE0-D3(BJ)": 8.2}}, "atoms_about_M_at_the_top_Å": "B(M) 0.00 0.00 0.00; O 0.03 -1.36 -0.32; O -0.95 0.47 0.92; O(Y) 1.43 0.54 0.25; O(X) -0.04 0.82 -1.36; H(H) 1.03 0.99 -0.89; H 1.50 1.18 0.96; B -2.14 -0.11 1.23; Si 1.23 -2.26 0.27; Si -0.77 2.29 -1.50; O 1.61 -1.75 1.75; O -2.37 -1.45 1.08; O 0.07 3.28 -0.57; O -2.31 2.18 -1.07; O -0.57 2.77 -3.02; O 1.45 1.29 -3.84", "rates": {"25 °C": {"log10_prefactor_per_s": 14.5, "log10_rate_once_there_per_s": -4.2, "log10_rate_at_1_bar_per_s": -6.2, "its_range_over_the_methods": [-9.1, -6.2], "free_energy_of_reaction_eV": 0.34}, "400 °C": {"log10_prefactor_per_s": 13.5, "log10_rate_once_there_per_s": 5.2, "log10_rate_at_1_bar_per_s": -0.2, "its_range_over_the_methods": [-1.5, -0.2], "free_energy_of_reaction_eV": 0.91}, "900 °C": {"log10_prefactor_per_s": 13.2, "log10_rate_once_there_per_s": 8.5, "log10_rate_at_1_bar_per_s": 2.0, "its_range_over_the_methods": [1.3, 2.0], "free_energy_of_reaction_eV": 1.61}}}}, {"cell": 1, "atoms_M_and_X": [37, 50], "chosen_for": "a low top", "outcome": "The path has one saddle.", "over_the_free_gas_and_the_bare_film_eV": {"before the top": {"r²SCAN+rVV10": -0.58, "r²SCAN": -0.39, "rev-vdW-DF2": -0.48, "PBE0-D3(BJ)": -0.49}, "top": {"r²SCAN+rVV10": 0.29, "r²SCAN": 0.48, "rev-vdW-DF2": 0.33, "PBE0-D3(BJ)": 0.38}, "products": {"r²SCAN+rVV10": -0.61, "r²SCAN": -0.4, "rev-vdW-DF2": -0.4, "PBE0-D3(BJ)": -0.49}}, "barrier_eV": {"r²SCAN+rVV10": 0.87, "r²SCAN": 0.87, "rev-vdW-DF2": 0.81, "PBE0-D3(BJ)": 0.88}, "r²SCAN+rVV10": {"zero-point_energies_to_add_eV": {"before the top": 0.12, "top": 0.0, "products": 0.1}, "top's_imaginary_wavenumber_with_the_rest_of_the_film_held_per_cm": 1071, "bare_film": {"M's_neighbours_Å": "O 1.36, O 1.37, O 1.37", "X's_neighbours_Å": "B 1.36, Si 1.62", "angles_at_X_from_M_degrees": [141], "distances_Å": {"M–X": 1.36}, "Bader_charges": {"M": 2.43, "X": -1.63}, "gap_at_Γ_eV": {"r²SCAN+rVV10": 6.2, "PBE0-D3(BJ)": 8.24}}, "before the top": {"distances_Å": {"M–X": 1.42, "M–Y": 1.71, "Y–H": 0.98, "X–H": 2.6}, "Bader_charges": {"M": 2.45, "X": -1.64, "Y": -1.3, "H": 0.66}, "Y's_neighbours_Å": "H 0.98, H 0.98", "gap_at_Γ_eV": {"r²SCAN+rVV10": 5.79, "PBE0-D3(BJ)": 7.83}}, "top": {"distances_Å": {"M–X": 1.66, "M–Y": 1.54, "Y–H": 1.25, "X–H": 1.2}, "Bader_charges": {"M": 2.44, "X": -1.54, "Y": -1.36, "H": 0.65}, "gap_at_Γ_eV": {"r²SCAN+rVV10": 6.15, "PBE0-D3(BJ)": 8.18}}, "products": {"distances_Å": {"M–X": 2.6, "M–Y": 1.37, "Y–H": 2.39, "X–H": 0.96}, "Bader_charges": {"M": 2.43, "X": -1.46, "Y": -1.44, "H": 0.66}, "Y's_neighbours_Å": "H 0.97, B 1.37", "gap_at_Γ_eV": {"r²SCAN+rVV10": 6.29, "PBE0-D3(BJ)": 8.34}}, "atoms_about_M_at_the_top_Å": "B(M) 0.00 0.00 0.00; O -1.06 0.52 -0.74; O 1.31 0.25 -0.42; O(Y) -0.15 -1.49 0.37; O(X) -0.24 0.31 1.61; H(H) -0.29 -0.87 1.45; H 0.72 -1.92 0.36; Si 1.88 1.00 -1.73; Si -1.80 1.91 -1.09; Si -0.65 1.34 2.81; O 2.29 1.50 2.56; O 0.28 2.67 2.80; O -2.20 1.80 2.71; B -1.90 -3.64 -0.41; O -2.56 -3.22 0.72; O -0.44 0.57 4.22", "rates": {"25 °C": {"log10_prefactor_per_s": 14.7, "log10_rate_once_there_per_s": 0.0, "log10_rate_at_1_bar_per_s": -0.2, "its_range_over_the_methods": [-3.0, -0.2], "free_energy_of_reaction_eV": -0.09}, "400 °C": {"log10_prefactor_per_s": 13.6, "log10_rate_once_there_per_s": 7.1, "log10_rate_at_1_bar_per_s": 2.6, "its_range_over_the_methods": [1.2, 2.6], "free_energy_of_reaction_eV": 0.48}, "900 °C": {"log10_prefactor_per_s": 13.3, "log10_rate_once_there_per_s": 9.6, "log10_rate_at_1_bar_per_s": 3.7, "its_range_over_the_methods": [2.8, 3.7], "free_energy_of_reaction_eV": 1.19}}}}, {"cell": 1, "atoms_M_and_X": [37, 55], "chosen_for": "a low top", "outcome": "The path has one saddle.", "over_the_free_gas_and_the_bare_film_eV": {"before the top": {"r²SCAN+rVV10": -0.58, "r²SCAN": -0.39, "rev-vdW-DF2": -0.48, "PBE0-D3(BJ)": -0.49}, "top": {"r²SCAN+rVV10": 0.25, "r²SCAN": 0.44, "rev-vdW-DF2": 0.3, "PBE0-D3(BJ)": 0.35}, "products": {"r²SCAN+rVV10": -0.68, "r²SCAN": -0.49, "rev-vdW-DF2": -0.51, "PBE0-D3(BJ)": -0.61}}, "barrier_eV": {"r²SCAN+rVV10": 0.83, "r²SCAN": 0.83, "rev-vdW-DF2": 0.77, "PBE0-D3(BJ)": 0.84}, "r²SCAN+rVV10": {"zero-point_energies_to_add_eV": {"before the top": 0.12, "top": 0.0, "products": 0.12}, "top's_imaginary_wavenumber_with_the_rest_of_the_film_held_per_cm": 1061, "bare_film": {"M's_neighbours_Å": "O 1.36, O 1.37, O 1.37", "X's_neighbours_Å": "B 1.37, Si 1.63", "angles_at_X_from_M_degrees": [124], "distances_Å": {"M–X": 1.37}, "Bader_charges": {"M": 2.43, "X": -1.62}, "gap_at_Γ_eV": {"r²SCAN+rVV10": 6.2, "PBE0-D3(BJ)": 8.24}}, "before the top": {"distances_Å": {"M–X": 1.42, "M–Y": 1.71, "Y–H": 0.98, "X–H": 2.43}, "Bader_charges": {"M": 2.46, "X": -1.63, "Y": -1.3, "H": 0.67}, "Y's_neighbours_Å": "H 0.98, H 0.98", "gap_at_Γ_eV": {"r²SCAN+rVV10": 5.79, "PBE0-D3(BJ)": 7.83}}, "top": {"distances_Å": {"M–X": 1.66, "M–Y": 1.55, "Y–H": 1.24, "X–H": 1.2}, "Bader_charges": {"M": 2.44, "X": -1.52, "Y": -1.34, "H": 0.65}, "gap_at_Γ_eV": {"r²SCAN+rVV10": 6.12, "PBE0-D3(BJ)": 8.15}}, "products": {"distances_Å": {"M–X": 3.11, "M–Y": 1.38, "Y–H": 1.77, "X–H": 0.98}, "Bader_charges": {"M": 2.42, "X": -1.5, "Y": -1.42, "H": 0.69}, "Y's_neighbours_Å": "H 0.97, B 1.38", "gap_at_Γ_eV": {"r²SCAN+rVV10": 6.19, "PBE0-D3(BJ)": 8.25}}, "atoms_about_M_at_the_top_Å": "B(M) 0.00 0.00 0.00; O -0.04 0.36 1.34; O -0.90 0.56 -0.91; O(Y) 0.14 -1.54 -0.15; O(X) 1.53 0.08 -0.63; H(H) 1.23 -1.08 -0.54; H 0.22 -1.96 0.72; Si -1.66 1.93 -1.28; Si -0.45 1.31 2.57; Si 2.07 0.89 -1.94; O 1.79 2.47 -1.68; O 1.25 0.41 -3.27; B -1.69 -3.72 -0.62; O 3.64 0.61 -2.14", "rates": {"25 °C": {"log10_prefactor_per_s": 14.8, "log10_rate_once_there_per_s": 0.8, "log10_rate_at_1_bar_per_s": 0.6, "its_range_over_the_methods": [-2.3, 0.6], "free_energy_of_reaction_eV": -0.13}, "400 °C": {"log10_prefactor_per_s": 13.8, "log10_rate_once_there_per_s": 7.6, "log10_rate_at_1_bar_per_s": 3.0, "its_range_over_the_methods": [1.6, 3.0], "free_energy_of_reaction_eV": 0.47}, "900 °C": {"log10_prefactor_per_s": 13.5, "log10_rate_once_there_per_s": 9.9, "log10_rate_at_1_bar_per_s": 3.9, "its_range_over_the_methods": [3.1, 3.9], "free_energy_of_reaction_eV": 1.22}}}}, {"cell": 1, "atoms_M_and_X": [38, 62], "chosen_for": "being typical", "outcome": "The path has one saddle. The barrier counts from another minimum of the molecule's, which lies 0.08 eV under the path's start. The products' lowest form is 0.20 eV under the path's own end.", "over_the_free_gas_and_the_bare_film_eV": {"before the top": {"r²SCAN+rVV10": -0.56, "r²SCAN": -0.37, "rev-vdW-DF2": -0.52, "PBE0-D3(BJ)": -0.47}, "top": {"r²SCAN+rVV10": 0.57, "r²SCAN": 0.75, "rev-vdW-DF2": 0.57, "PBE0-D3(BJ)": 0.64}, "products": {"r²SCAN+rVV10": -0.33, "r²SCAN": -0.13, "rev-vdW-DF2": -0.27, "PBE0-D3(BJ)": -0.2}}, "barrier_eV": {"r²SCAN+rVV10": 1.13, "r²SCAN": 1.12, "rev-vdW-DF2": 1.09, "PBE0-D3(BJ)": 1.12}, "r²SCAN+rVV10": {"zero-point_energies_to_add_eV": {"before the top": 0.12, "top": -0.01, "products": 0.12}, "top's_imaginary_wavenumber_with_the_rest_of_the_film_held_per_cm": 1039, "bare_film": {"M's_neighbours_Å": "O 1.36, O 1.36, O 1.37", "X's_neighbours_Å": "B 1.36, Si 1.61", "angles_at_X_from_M_degrees": [150], "distances_Å": {"M–X": 1.36}, "Bader_charges": {"M": 2.43, "X": -1.63}, "gap_at_Γ_eV": {"r²SCAN+rVV10": 6.2, "PBE0-D3(BJ)": 8.24}}, "before the top": {"distances_Å": {"M–X": 1.41, "M–Y": 1.7, "Y–H": 0.98, "X–H": 3.31}, "Bader_charges": {"M": 2.46, "X": -1.64, "Y": -1.31, "H": 0.66}, "Y's_neighbours_Å": "H 0.97, H 0.98, B 1.70", "gap_at_Γ_eV": {"r²SCAN+rVV10": 5.97, "PBE0-D3(BJ)": 8.01}}, "top": {"distances_Å": {"M–X": 1.65, "M–Y": 1.52, "Y–H": 1.28, "X–H": 1.17}, "Bader_charges": {"M": 2.44, "X": -1.53, "Y": -1.36, "H": 0.65}, "gap_at_Γ_eV": {"r²SCAN+rVV10": 6.05, "PBE0-D3(BJ)": 8.09}}, "products": {"distances_Å": {"M–X": 2.64, "M–Y": 1.37, "Y–H": 1.82, "X–H": 0.98}, "Bader_charges": {"M": 2.42, "X": -1.5, "Y": -1.43, "H": 0.68}, "Y's_neighbours_Å": "H 0.97, B 1.37", "gap_at_Γ_eV": {"r²SCAN+rVV10": 6.23, "PBE0-D3(BJ)": 8.28}}, "atoms_about_M_at_the_top_Å": "B(M) 0.00 0.00 0.00; O 0.71 -1.19 -0.04; O -1.33 -0.07 0.42; O(Y) 0.20 0.86 -1.24; O(X) 0.83 1.17 0.82; H(H) 0.83 1.47 -0.31; H 0.67 0.45 -1.97; Si -2.27 -1.37 0.34; Si 1.81 -2.19 0.53; Si 0.90 2.22 2.06; O 0.17 1.64 3.39; O 0.21 3.62 1.62; O 2.46 2.56 2.32", "rates": {"25 °C": {"log10_prefactor_per_s": 14.7, "log10_rate_once_there_per_s": -4.3, "log10_rate_at_1_bar_per_s": -4.6, "its_range_over_the_methods": [-7.4, -4.4], "free_energy_of_reaction_eV": 0.24}, "400 °C": {"log10_prefactor_per_s": 13.7, "log10_rate_once_there_per_s": 5.3, "log10_rate_at_1_bar_per_s": 0.7, "its_range_over_the_methods": [-0.7, 0.7], "free_energy_of_reaction_eV": 0.85}, "900 °C": {"log10_prefactor_per_s": 13.4, "log10_rate_once_there_per_s": 8.5, "log10_rate_at_1_bar_per_s": 2.6, "its_range_over_the_methods": [1.8, 2.6], "free_energy_of_reaction_eV": 1.62}}}}, {"cell": 2, "atoms_M_and_X": [38, 51], "chosen_for": "being typical", "outcome": "The path has one saddle. The barrier counts from another minimum of the molecule's, which lies 0.40 eV under the path's start. The products' lowest form is 0.13 eV under the path's own end.", "over_the_free_gas_and_the_bare_film_eV": {"before the top": {"r²SCAN+rVV10": -0.56, "r²SCAN": -0.38, "rev-vdW-DF2": -0.47, "PBE0-D3(BJ)": -0.48}, "top": {"r²SCAN+rVV10": 0.79, "r²SCAN": 0.97, "rev-vdW-DF2": 0.88, "PBE0-D3(BJ)": 0.87}, "products": {"r²SCAN+rVV10": -0.37, "r²SCAN": -0.2, "rev-vdW-DF2": -0.31, "PBE0-D3(BJ)": -0.28}}, "barrier_eV": {"r²SCAN+rVV10": 1.35, "r²SCAN": 1.35, "rev-vdW-DF2": 1.36, "PBE0-D3(BJ)": 1.35}, "r²SCAN+rVV10": {"zero-point_energies_to_add_eV": {"before the top": 0.13, "top": 0.0, "products": 0.12}, "top's_imaginary_wavenumber_with_the_rest_of_the_film_held_per_cm": 1187, "bare_film": {"M's_neighbours_Å": "O 1.36, O 1.36, O 1.37", "X's_neighbours_Å": "B 1.37, Si 1.64", "angles_at_X_from_M_degrees": [130], "distances_Å": {"M–X": 1.37}, "Bader_charges": {"M": 2.43, "X": -1.62}, "gap_at_Γ_eV": {"r²SCAN+rVV10": 6.21, "PBE0-D3(BJ)": 8.25}}, "before the top": {"distances_Å": {"M–X": 1.37, "M–Y": 3.93, "Y–H": 0.97, "X–H": 4.84}, "Bader_charges": {"M": 2.43, "X": -1.62, "Y": -1.3, "H": 0.64}, "Y's_neighbours_Å": "H 0.97, H 0.99", "other_bonds_changed": {"made": {"B–O(Y)": 1}}, "gap_at_Γ_eV": {"r²SCAN+rVV10": 5.95, "PBE0-D3(BJ)": 7.99}}, "top": {"distances_Å": {"M–X": 1.64, "M–Y": 1.53, "Y–H": 1.26, "X–H": 1.21}, "Bader_charges": {"M": 2.44, "X": -1.53, "Y": -1.37, "H": 0.64}, "gap_at_Γ_eV": {"r²SCAN+rVV10": 6.24, "PBE0-D3(BJ)": 8.28}}, "products": {"distances_Å": {"M–X": 2.63, "M–Y": 1.36, "Y–H": 3.11, "X–H": 0.97}, "Bader_charges": {"M": 2.43, "X": -1.47, "Y": -1.42, "H": 0.66}, "Y's_neighbours_Å": "H 0.96, B 1.36", "gap_at_Γ_eV": {"r²SCAN+rVV10": 6.11, "PBE0-D3(BJ)": 8.16}}, "atoms_about_M_at_the_top_Å": "B(M) 0.00 0.00 0.00; O 0.25 0.43 -1.30; O -1.22 0.33 0.59; O(Y) 1.17 0.21 0.98; O(X) 0.30 -1.61 0.09; H(H) 1.05 -1.04 0.85; H 0.87 0.55 1.84; Si -1.96 -0.17 1.92; Si -0.25 1.49 -2.38; Si 0.74 -2.64 -1.12; O -0.33 -2.52 -2.30; O 2.19 -2.24 -1.70; O 3.56 -1.03 0.19; O 2.35 -2.04 2.30; O 0.84 -4.14 -0.57; Si 3.72 -1.33 1.76", "rates": {"25 °C": {"log10_prefactor_per_s": 14.7, "log10_rate_once_there_per_s": -8.1, "log10_rate_at_1_bar_per_s": -8.6, "its_range_over_the_methods": [-11.5, -8.6], "free_energy_of_reaction_eV": 0.19}, "400 °C": {"log10_prefactor_per_s": 13.6, "log10_rate_once_there_per_s": 3.5, "log10_rate_at_1_bar_per_s": -1.2, "its_range_over_the_methods": [-2.6, -1.2], "free_energy_of_reaction_eV": 0.79}, "900 °C": {"log10_prefactor_per_s": 13.3, "log10_rate_once_there_per_s": 7.4, "log10_rate_at_1_bar_per_s": 1.4, "its_range_over_the_methods": [0.6, 1.4], "free_energy_of_reaction_eV": 1.54}}}}, {"cell": 3, "atoms_M_and_X": [31, 82], "chosen_for": "low products", "outcome": "The path has one saddle. The products' lowest form is 0.20 eV under the path's own end.", "over_the_free_gas_and_the_bare_film_eV": {"before the top": {"r²SCAN+rVV10": -0.49, "r²SCAN": -0.32, "rev-vdW-DF2": -0.44, "PBE0-D3(BJ)": -0.43}, "top": {"r²SCAN+rVV10": 0.45, "r²SCAN": 0.6, "rev-vdW-DF2": 0.44, "PBE0-D3(BJ)": 0.51}, "products": {"r²SCAN+rVV10": -0.87, "r²SCAN": -0.71, "rev-vdW-DF2": -0.82, "PBE0-D3(BJ)": -0.81}}, "barrier_eV": {"r²SCAN+rVV10": 0.93, "r²SCAN": 0.93, "rev-vdW-DF2": 0.88, "PBE0-D3(BJ)": 0.93}, "r²SCAN+rVV10": {"zero-point_energies_to_add_eV": {"before the top": 0.12, "top": -0.01, "products": 0.13}, "top's_imaginary_wavenumber_with_the_rest_of_the_film_held_per_cm": 1100, "bare_film": {"M's_neighbours_Å": "O 1.36, O 1.36, O 1.37", "X's_neighbours_Å": "B 1.37, B 1.38", "angles_at_X_from_M_degrees": [130], "distances_Å": {"M–X": 1.37}, "Bader_charges": {"M": 2.44, "X": -1.63}, "gap_at_Γ_eV": {"r²SCAN+rVV10": 6.21, "PBE0-D3(BJ)": 8.28}}, "before the top": {"distances_Å": {"M–X": 1.41, "M–Y": 1.72, "Y–H": 0.97, "X–H": 2.75}, "Bader_charges": {"M": 2.45, "X": -1.63, "Y": -1.29, "H": 0.65}, "Y's_neighbours_Å": "H 0.97, H 0.99", "gap_at_Γ_eV": {"r²SCAN+rVV10": 5.61, "PBE0-D3(BJ)": 7.65}}, "top": {"distances_Å": {"M–X": 1.65, "M–Y": 1.54, "Y–H": 1.26, "X–H": 1.19}, "Bader_charges": {"M": 2.44, "X": -1.54, "Y": -1.34, "H": 0.65}, "gap_at_Γ_eV": {"r²SCAN+rVV10": 6.04, "PBE0-D3(BJ)": 8.1}}, "products": {"distances_Å": {"M–X": 3.86, "M–Y": 1.36, "Y–H": 3.03, "X–H": 0.97}, "Bader_charges": {"M": 2.42, "X": -1.46, "Y": -1.43, "H": 0.66}, "Y's_neighbours_Å": "H 0.97, B 1.36", "gap_at_Γ_eV": {"r²SCAN+rVV10": 6.32, "PBE0-D3(BJ)": 8.37}}, "atoms_about_M_at_the_top_Å": "B(M) 0.00 0.00 0.00; O -1.32 0.02 0.40; O 0.95 0.41 0.92; O(Y) 0.35 -1.29 -0.76; O(X) 0.20 0.77 -1.45; H(H) 0.26 -0.40 -1.64; H -0.37 -1.93 -0.72; Si 2.49 0.19 1.21; B -0.44 1.84 -2.07; Si -2.33 0.72 1.41; O -1.76 1.86 -2.36; O 0.32 2.93 -2.41", "rates": {"25 °C": {"log10_prefactor_per_s": 14.7, "log10_rate_once_there_per_s": -1.0, "log10_rate_at_1_bar_per_s": -2.3, "its_range_over_the_methods": [-4.9, -2.2], "free_energy_of_reaction_eV": -0.32}, "400 °C": {"log10_prefactor_per_s": 13.6, "log10_rate_once_there_per_s": 6.7, "log10_rate_at_1_bar_per_s": 1.6, "its_range_over_the_methods": [0.4, 1.7], "free_energy_of_reaction_eV": 0.26}, "900 °C": {"log10_prefactor_per_s": 13.3, "log10_rate_once_there_per_s": 9.3, "log10_rate_at_1_bar_per_s": 3.2, "its_range_over_the_methods": [2.5, 3.2], "free_energy_of_reaction_eV": 0.98}}}}], "run_times": ["r²SCAN+rVV10 relaxation of the film alone, in VASP, 3 runs (110 atoms): 258 to 313 s each on 16 vCPUs (AMD EPYC).", "a search for the reaction's paths with the learned potential PET-MAD and D3(BJ), 3 runs (113 atoms): 2,664 to 2,874 s each on 8 vCPUs (AMD EPYC).", "r²SCAN+rVV10 search for the saddle and its two sides, in VASP, with the learned potential PET-MAD choosing the steps, 6 runs (113 atoms): 1,746 to 2,730 s each on 16 vCPUs (AMD EPYC, Intel Xeon).", "r²SCAN+rVV10 relaxation of the products, in VASP, with the learned potential PET-MAD choosing the steps, 6 runs (113 atoms): 229 to 465 s each on 16 vCPUs (AMD EPYC, Intel Xeon).", "single points in r²SCAN+rVV10, then rev-vdW-DF2, then r²SCAN, then PBE0-D3(BJ), in VASP, 22 runs (3 to 113 atoms): 158 to 1,806 s each on 16 vCPUs (AMD EPYC, Intel Xeon).", "r²SCAN+rVV10 vibrations of the reacting atoms, by finite differences, in VASP, 24 runs (110 to 113 atoms): 507 to 2,546 s each on 16 vCPUs (AMD EPYC, Intel Xeon).", "r²SCAN+rVV10 single points with no spin, opposed spins and as a triplet, in VASP, 12 runs (113 atoms): 644 to 1,965 s each on 16 vCPUs (AMD EPYC, Intel Xeon).", "r²SCAN+rVV10 relaxation of the film once the gas is taken out, in VASP, with the learned potential PET-MAD choosing the steps, 6 runs (110 atoms): 233 to 394 s each on 16 vCPUs (AMD EPYC, Intel Xeon).", "r²SCAN+rVV10 relaxation and vibrations of the free gas, in VASP (3 atoms): 507 s on 16 vCPUs (Intel Xeon)."]}